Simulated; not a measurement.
{"material": "amorphous SiO₂/largely crystalline HfO₂ with an oxide layer of Mg, at 3.6×10¹⁴ cations/cm²", "family": "thinner and thicker dipole layers between amorphous silica and largely crystalline hafnia", "design": {"dopant": "Mg", "codopant": null, "share": 50, "cations": 4}, "added_cations_1e14_per_cm2": {"Mg": 3.63}, "method": "Learned potentials made this structure. NEP89 quenched the two films, and PET-MAD relaxed them, and then, with every mass set to 25 u, melted the middle of the stack at 5000 K, held it at 3200 K for 4.5 ps, cooled it to 1400 K in 9 ps and then to 100 K, and relaxed it. r²SCAN at 500 eV (PAW, Γ point, dipole correction) then relaxed it for up to 12 steps, towards 0.12 eV/Å. Atoms tagged 0 stayed where the potentials put them, and those tagged 2 moved as one body. The undoped stacks' and crystalline oxides' values were calculated beforehand in the DFT code, with the same PAW files. A threshold shift is the vacuum step of a blank, which is the same stack with a layer of HfO₂, less this stack's. The blank's layer has as many cations as this one. What HSE06 adds to the blank is taken from a blank with eight. No cell was tested for whether bonds still join the silica to the hafnia.", "check_against_measurements": "At this dose the method failed its check. With La, Al and Y, mean shifts from the blank were 0.165 V off, where predicting no shift gives 0.166, though the three came out in the measured order. From the stack with no layer, which wasn't the check's zero, they were 0.05 V off. The measured values were interpolated or scaled from other doses, and the other elements and quantities are unchecked at this one. Measured with Mg alone, in other stacks: −0.2 V (Ritzenthaler et al., ICICDT 2015) and −0.5 V (Sato et al., VLSI Symposium 2008), both at unknown doses.", "limits": "There is no silicon channel, gate metal or fixed charge, and the layer was put at the interface by hand. The potentials have no explicit long-range electrostatics. PET-MAD's energies favour large dipoles more than r²SCAN's do, so it probably exaggerates differences between layers. The slab's free faces can set its gap. The melt's height is fixed by an assumed volume for each oxide, which the added thickness mostly repeats.", "note": "This is one small glass. Its step scatters from glass to glass by 0.6 to 1.2 V, depending on the layer, so only the mean of many is a prediction. A state's shares are as the DFT code divides it among the atoms, and another division would give other shares.", "zero_of_the_shifts": "The blank only adds HfO₂ to HfO₂, which should shift nothing, yet its vacuum step lies 0.21 ± 0.05 V from that of the stack with no layer, for an unknown cause. So the zero of these shifts is unsure by about that much, and those from the blank were mostly more negative than the measured ones.", "threshold_shift_of_all_cells_V": {"mean": -0.235, "standard_error": 0.078, "cells": 127, "mean_from_the_stack_with_no_layer": -0.021}, "r2SCAN": {"vacuum_step_hafnia_less_silica_eV": 0.283, "slab_gap_eV": 3.581, "highest_filled_state_shares": {"O": 0.95, "Si": 0.0, "Hf": 0.05, "Mg": 0.0}, "lowest_empty_state_shares": {"O": 0.63, "Si": 0.35, "Hf": 0.01, "Mg": 0.01}, "threshold_shift_V": -2.158, "largest_force_left_eV_per_angstrom": 0.059, "dopants": {"Mg": {"effective_coordination_number": 3.75, "oxygen_bond_angstrom": 2.008, "share_of_its_oxygens_on_Si": 0.69, "share_of_its_oxygens_on_Hf": 0.69}}, "Si_O_Si_bridges": 40, "oxygens_on_one_Si": 15, "O_O_bonds": 0}, "structure_from_the_learned_potentials": {"cell_angstrom": [10.5, 10.5, 27.0], "elements": "O Si Si Si O O O Si O O O Si Si O Si O Si Si Si O Si O O Si O O O Si Si O O O O O Si O O Si O O Si O O O O Si O O Si O O O O Si O Si O O O Si Si O O Si O O O O O O O O Hf O O Hf O O O O Hf O O Hf Hf O Hf O O O Hf O Hf O O O O O Hf O Hf O O O Hf O O Hf O O Hf Hf O O Hf O O O O Hf Hf O O O O Hf O Hf O O Hf O O O Hf O O O Hf O Hf O O Hf Mg Mg Mg O O O Mg O", "tags": "11100011111001000110111001011001110001011000001100101011000001110010000121212211121221122211111221212111221211112122221122111122221211222222112111111111", "positions_angstrom": [[5.606, 3.022, 11.51], [5.98, 4.049, 12.766], [6.54, 7.161, 9.026], [1.159, 3.825, 5.791], [6.919, 7.622, 5.806], [6.469, 1.469, 6.028], [10.364, 4.041, 9.683], [10.182, 4.074, 11.28], [1.812, 1.138, 13.248], [7.703, 9.96, 10.802], [3.609, 6.784, 11.693], [8.874, 3.632, 6.116], [10.361, 4.846, 8.291], [9.459, 0.766, 16.798], [3.841, 4.795, 5.594], [1.033, 4.197, 7.377], [7.846, 0.888, 6.705], [8.386, 0.202, 9.655], [3.413, 10.333, 9.985], [4.77, 3.497, 5.195], [7.787, 6.071, 11.454], [9.851, 0.795, 9.774], [0.806, 5.096, 11.88], [8.081, 8.376, 6.69], [1.217, 0.791, 8.027], [8.82, 4.814, 11.678], [1.856, 8.238, 7.208], [10.018, 0.268, 15.363], [0.608, 10.442, 9.209], [8.982, 2.022, 6.409], [10.392, 9.069, 8.66], [6.468, 5.491, 12.163], [5.615, 7.825, 10.167], [8.26, 7.479, 12.063], [2.26, 1.358, 6.925], [3.602, 4.779, 7.194], [3.718, 9.927, 8.418], [0.292, 1.294, 12.848], [2.317, 4.683, 5.002], [10.07, 10.472, 12.261], [4.134, 2.753, 10.919], [7.567, 8.204, 8.25], [1.594, 2.268, 5.776], [10.159, 4.002, 5.164], [4.715, 6.122, 5.273], [6.066, 3.047, 6.078], [4.66, 4.471, 13.586], [3.963, 9.443, 11.212], [0.318, 7.854, 7.684], [0.245, 6.421, 8.457], [1.796, 10.225, 10.25], [8.157, 9.908, 6.149], [2.986, 3.139, 11.941], [4.162, 3.597, 8.136], [10.319, 2.638, 12.003], [4.675, 7.977, 11.505], [7.372, 3.883, 5.554], [3.384, 2.216, 7.737], [7.768, 0.681, 8.291], [3.17, 9.232, 7.042], [5.41, 7.195, 6.283], [3.96, 3.89, 9.698], [7.513, 6.132, 9.82], [0.777, 5.584, 13.485], [5.585, 6.609, 7.798], [2.811, 0.039, 6.148], [4.028, 1.29, 10.247], [9.612, 7.793, 6.563], [8.996, 4.578, 7.439], [4.389, 8.449, 6.351], [5.712, 3.369, 7.65], [9.513, 9.39, 14.654], [4.254, 10.48, 21.569], [10.452, 4.594, 14.484], [5.726, 10.481, 20.184], [6.39, 1.409, 14.764], [2.961, 8.737, 21.942], [8.246, 6.979, 19.99], [1.529, 1.637, 18.355], [1.005, 10.196, 15.874], [8.466, 9.391, 12.763], [8.249, 3.48, 19.991], [4.417, 8.228, 17.571], [4.254, 3.48, 21.572], [6.838, 5.233, 20.476], [5.215, 6.587, 15.422], [7.379, 3.479, 17.651], [5.721, 6.981, 20.182], [0.155, 1.73, 21.992], [0.154, 8.731, 21.995], [7.748, 10.314, 17.747], [7.245, 0.193, 13.464], [0.644, 4.905, 16.592], [2.392, 3.69, 16.138], [7.007, 5.422, 18.307], [3.0, 10.481, 19.984], [5.402, 8.729, 21.997], [1.664, 8.773, 18.317], [9.506, 3.48, 21.572], [5.321, 3.221, 17.281], [1.587, 5.234, 20.47], [0.285, 7.1, 13.647], [1.728, 5.227, 18.289], [7.65, 2.701, 15.871], [1.591, 1.732, 20.469], [0.47, 6.983, 20.179], [0.019, 6.873, 16.617], [6.841, 1.73, 20.477], [7.113, 3.207, 13.54], [2.384, 6.83, 15.89], [8.86, 7.145, 17.853], [1.012, 8.15, 15.162], [5.726, 3.481, 20.185], [2.714, 8.632, 14.149], [1.59, 8.733, 20.468], [0.475, 10.482, 20.179], [0.152, 5.232, 21.995], [5.399, 5.232, 21.998], [9.487, 9.071, 17.957], [3.537, 3.777, 17.799], [9.504, 6.981, 21.572], [8.252, 10.474, 19.992], [4.464, 1.418, 14.28], [7.207, 1.642, 18.43], [6.989, 8.53, 18.37], [0.654, 10.46, 17.946], [2.998, 3.483, 19.988], [9.508, 10.478, 21.571], [8.212, 5.233, 21.946], [8.215, 1.733, 21.947], [3.913, 6.874, 14.079], [2.958, 5.236, 21.941], [4.278, 5.608, 17.87], [7.719, 7.135, 16.369], [6.839, 8.731, 20.475], [2.994, 6.99, 19.986], [0.473, 3.483, 20.18], [2.962, 1.733, 21.941], [4.251, 6.982, 21.57], [5.402, 1.73, 21.998], [5.871, 6.917, 17.232], [6.667, 0.041, 16.157], [8.212, 8.73, 21.948], [2.884, 7.151, 17.863], [2.88, 5.051, 11.783], [8.838, 3.385, 14.5], [3.265, 3.082, 14.127], [5.251, 8.108, 12.996], [2.366, 5.418, 13.713], [9.403, 4.377, 17.25], [3.324, 10.432, 13.574], [9.977, 1.558, 14.337]]}, "structure_after_r2SCAN": {"cell_angstrom": [10.5, 10.5, 27.0], "elements": "O Si Si Si O O O Si O O O Si Si O Si O Si Si Si O Si O O Si O O O Si Si O O O O O Si O O Si O O Si O O O O Si O O Si O O O O Si O Si O O O Si Si O O Si O O O O O O O O Hf O O Hf O O O O Hf O O Hf Hf O Hf O O O Hf O Hf O O O O O Hf O Hf O O O Hf O O Hf O O Hf Hf O O Hf O O O O Hf Hf O O O O Hf O Hf O O Hf O O O Hf O O O Hf O Hf O O Hf Mg Mg Mg O O O Mg O", "tags": "11100011111001000110111001011001110001011000001100101011000001110010000121212211121221122211111221212111221211112122221122111122221211222222112111111111", "positions_angstrom": [[5.636, 2.998, 11.509], [6.044, 4.042, 12.741], [6.572, 7.134, 9.015], [1.159, 3.825, 5.791], [6.919, 7.622, 5.806], [6.469, 1.469, 6.028], [10.381, 4.014, 9.661], [10.209, 4.039, 11.262], [1.801, 0.99, 13.119], [7.663, 9.96, 10.803], [3.638, 6.725, 11.635], [8.874, 3.632, 6.116], [10.361, 4.846, 8.291], [9.593, 0.686, 16.77], [3.841, 4.795, 5.594], [1.033, 4.197, 7.377], [7.846, 0.888, 6.705], [8.363, 0.21, 9.672], [3.417, 10.303, 9.995], [4.77, 3.497, 5.195], [7.831, 6.047, 11.402], [9.836, 0.791, 9.753], [0.848, 5.052, 11.842], [8.081, 8.376, 6.69], [1.217, 0.791, 8.027], [8.858, 4.792, 11.652], [1.856, 8.238, 7.208], [10.118, 0.202, 15.32], [0.604, 10.441, 9.21], [8.982, 2.022, 6.409], [10.392, 9.069, 8.66], [6.503, 5.46, 12.079], [5.662, 7.77, 10.162], [8.304, 7.452, 12.007], [2.26, 1.358, 6.925], [3.602, 4.779, 7.194], [3.718, 9.927, 8.418], [0.284, 1.223, 12.785], [2.317, 4.683, 5.002], [9.994, 10.442, 12.196], [4.161, 2.708, 10.938], [7.567, 8.204, 8.25], [1.594, 2.268, 5.776], [10.159, 4.002, 5.164], [4.715, 6.122, 5.273], [6.066, 3.047, 6.078], [4.732, 4.507, 13.555], [3.981, 9.36, 11.149], [0.318, 7.854, 7.684], [0.245, 6.421, 8.457], [1.797, 10.219, 10.241], [8.157, 9.908, 6.149], [3.03, 3.098, 11.974], [4.162, 3.597, 8.136], [10.333, 2.592, 11.958], [4.698, 7.921, 11.478], [7.372, 3.883, 5.554], [3.384, 2.216, 7.737], [7.768, 0.681, 8.291], [3.17, 9.232, 7.042], [5.41, 7.195, 6.283], [3.964, 3.854, 9.707], [7.572, 6.096, 9.762], [0.847, 5.516, 13.455], [5.585, 6.609, 7.798], [2.811, 0.039, 6.148], [4.051, 1.255, 10.255], [9.612, 7.793, 6.563], [8.996, 4.578, 7.439], [4.389, 8.449, 6.351], [5.712, 3.369, 7.65], [9.564, 9.345, 14.614], [4.447, 10.355, 21.509], [10.541, 4.507, 14.437], [5.919, 10.356, 20.124], [6.412, 1.37, 14.813], [3.154, 8.612, 21.881], [8.439, 6.854, 19.929], [1.715, 1.52, 18.287], [1.121, 10.131, 15.786], [8.433, 9.36, 12.774], [8.442, 3.355, 19.93], [4.567, 8.101, 17.52], [4.447, 3.356, 21.511], [7.031, 5.108, 20.415], [5.34, 6.509, 15.372], [7.566, 3.354, 17.618], [5.914, 6.856, 20.121], [0.348, 1.605, 21.932], [0.347, 8.607, 21.934], [7.891, 10.212, 17.686], [7.238, 0.188, 13.462], [0.796, 4.768, 16.543], [2.548, 3.599, 16.072], [7.21, 5.311, 18.236], [3.194, 10.356, 19.923], [5.595, 8.604, 21.937], [1.825, 8.658, 18.226], [9.699, 3.355, 21.512], [5.474, 3.089, 17.199], [1.78, 5.11, 20.41], [0.377, 7.032, 13.643], [1.888, 5.087, 18.229], [7.768, 2.578, 15.837], [1.784, 1.607, 20.408], [0.663, 6.859, 20.119], [0.148, 6.726, 16.602], [7.034, 1.606, 20.417], [7.156, 3.213, 13.548], [2.496, 6.71, 15.843], [8.982, 7.052, 17.8], [1.099, 8.052, 15.17], [5.919, 3.356, 20.124], [2.799, 8.548, 14.174], [1.783, 8.608, 20.407], [0.668, 10.357, 20.118], [0.346, 5.107, 21.934], [5.592, 5.107, 21.937], [9.646, 8.97, 17.861], [3.701, 3.639, 17.748], [9.697, 6.856, 21.511], [8.445, 10.35, 19.931], [4.465, 1.428, 14.36], [7.361, 1.525, 18.378], [7.168, 8.398, 18.297], [0.816, 10.353, 17.893], [3.192, 3.358, 19.927], [9.702, 10.353, 21.51], [8.405, 5.108, 21.885], [8.408, 1.608, 21.886], [4.014, 6.772, 14.057], [3.152, 5.112, 21.88], [4.441, 5.476, 17.813], [7.866, 7.003, 16.29], [7.032, 8.606, 20.414], [3.187, 6.865, 19.925], [0.666, 3.358, 20.119], [3.155, 1.609, 21.88], [4.444, 6.858, 21.51], [5.596, 1.606, 21.937], [6.022, 6.8, 17.176], [6.75, -0.044, 16.139], [8.405, 8.605, 21.887], [3.038, 7.018, 17.809], [2.916, 5.004, 11.737], [8.913, 3.343, 14.506], [3.354, 3.158, 14.161], [5.311, 8.026, 12.955], [2.431, 5.324, 13.674], [9.576, 4.136, 17.139], [3.264, 10.439, 13.804], [10.044, 1.497, 14.3]]}, "run_times": ["melt and quench of 2 cells with the learned potential PET-MAD, 64 runs (152 atoms): 2,771 to 5,399 s each on 4 vCPUs (AMD EPYC, Intel Xeon).", "r²SCAN relaxation, 128 runs (152 atoms): 72 to 537 s each on 16 vCPUs (AMD EPYC, Intel Xeon).", "HSE06 single point, 4 runs (152 atoms): 340 to 747 s each on 16 vCPUs (AMD EPYC, Intel Xeon)."]}